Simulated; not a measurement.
{"formula": "In2CrTe4", "space_group": "P-3m1", "property": "orbital make-up of the electronic states", "method": {"name": "r²SCAN+rVV10, with Löwdin's projections of the states", "program": "our DFT code", "known_error": "In our tests on 61 crystals, our DFT code and VASP agreed within 0.05 eV on a centre and 1 point on a share nine times in ten, but another choice of orbitals often changes a share by 10 to 60% of itself, and typically moves a centre by 0.1 eV, or by 0.3 for an early metal's d and 0.7 for a metal's p."}, "notes": ["Our DFT code projects the states on free atoms' orbitals, made orthogonal by Löwdin's method, and our own script averages over energy, so counts and shares are approximate.", "A shell's centre is the mean energy of the middle 80% of its filled states, over all its element's atoms, and its marks are the means around their 10% and 90% points. Its count includes its share of the bonds, so a formally empty shell has one too.", "Energies are from the Fermi level, and states are counted down to −17 eV. A shell may have gaps between its marks, so its centre is a mean and needn't be a level. Weight in a distant band can pull a mark far out, and the centre too.", "Densities of states are of both spins, and are converged to about 5%, except beside narrow peaks and in dips. Those at the Fermi level are averaged over about 0.1 eV, so beside a steep edge they take in its tail.", "The rest of the states lies in shells that aren't named, such as most elements' outer s, or in no orbital, as between the atoms. Most metals' empty p shells aren't projected on, so their neighbours' counts and shares take in part of that weight.", "These states are calculated without spin–orbit coupling, which would split In 5p and Te 5p.", "The remaining notes are on the crystal's structure and ground state.", "r²SCAN+rVV10 can give a metal moments that are too large, or that the real one lacks, and can choose the wrong order."], "caution": "The crystal's structure or ground state is in some doubt; see the notes after the results.", "values": {"filled_shells": {"In 5s": {"electrons_per_atom": 1.2, "centre_eV": -6.97, "lower_mark_eV": -12.1, "upper_mark_eV": -3.8}, "In 5p": {"electrons_per_atom": 1.7, "centre_eV": null, "lower_mark_eV": null, "upper_mark_eV": -2.6}, "Cr 3d": {"electrons_per_atom": 4.8, "centre_eV": -2.24, "lower_mark_eV": -4.0, "upper_mark_eV": -0.9}, "Te 5s": {"electrons_per_atom": 1.7, "centre_eV": -12.03, "lower_mark_eV": -12.8, "upper_mark_eV": -8.4}, "Te 5p": {"electrons_per_atom": 4.4, "centre_eV": -3.51, "lower_mark_eV": -6.0, "upper_mark_eV": -2.0}}, "states_at_the_fermi_level_per_eV_per_atom": 0.3, "mean_states_per_eV_per_atom_in_ranges_from_the_fermi_level": {"−1.5 to 0 eV": 0.16, "−0.3 to 0 eV": 0.29, "0 to 0.3 eV": 0.3, "0 to 1.5 eV": 0.47}, "shares_at_the_fermi_level_percent": {"Te 5p": 37, "Cr 3d": 36, "In 5s": 12, "In 5p": 5, "Te 5s": 5, "the rest": 4}, "states_at_the_fermi_level_per_eV_per_atom_of_its_element": {"In 5s": 0.12, "In 5p": 0.056, "Cr 3d": 0.76, "Te 5s": 0.027, "Te 5p": 0.2}}, "structure": {"cell": {"a": 4.301, "c": 14.388}, "sites": [["In", "2d", "1/3", "2/3", 0.2885], ["Cr", "1a", 0, 0, 0], ["Te", "2d", "1/3", "2/3", 0.096], ["Te", "2d", "1/3", "2/3", 0.6159]], "relaxed_in": "r²SCAN+rVV10", "starting_structure": "a calculated one, made by putting other elements into a structure from the Materials Project or the Crystallography Open Database and relaxing it with the learned potential PET-OMat"}, "ground_state": {"method": "r²SCAN+rVV10", "program": "our DFT code", "energy_above_hull_meV_per_atom": 38, "magnetic_order": "ferromagnetic", "kind_of_order_is_decided_in_this_method": false}, "notes_on_the_results": {"notes": ["Part of In 5p lies far down, among the s bands, which pull its lower mark down to −12.3 eV, and can pull its centre too, which comes out at −5.55 eV, so neither is given as a value.", "Within 1.5 eV of the Fermi level the density of states, per eV and atom and averaged over about 0.1 eV, is highest (0.72) at +0.75 eV. Unaveraged, it is under 0.002, as in a gap or a very light band, from about −1.03 to −0.68 eV.", "The remaining notes are on the crystal's structure and ground state.", "The magnetic order is undecided, since the lowest states are too close to rank with confidence."]}, "run_times": {"this_property": ["Our DFT code, r²SCAN+rVV10 single point with density of states (7 atoms, 300 k-points, 1,620-point k-mesh for the density of states, spin-polarised): 34 s on 16 vCPUs (AMD EPYC)."]}}